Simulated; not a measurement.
{"formula": "AgZnPS4", "space_group": "Pna2_1", "property": "electric field gradients and quadrupole couplings", "method": {"name": "r²SCAN", "program": "dft", "known_error": "In our tests on 74 crystals, 83 quadrupole couplings of various elements lay typically 10% from the measured ones, and within 25% four times in five, though small ones can be far off."}, "notes": ["The gradients are for atoms at rest. Vzz is the tensor's principal value of largest size. A coupling is the size of eQVzz/h, for the isotope's tabulated quadrupole moment Q (Stone, IAEA, INDC(NDS)-0833, 2021). A site's number counts its element's sites in the structure's order.", "The remaining notes are on the crystal's structure and ground state.", "r²SCAN puts Cu's and Ag's filled d levels too high, so such a compound's gap is typically 0.6 to 1.1 eV too narrow, and can close."], "caution": "Some of these results are doubtful; see the notes after them.", "structure": {"cell": {"a": 12.589, "b": 7.609, "c": 6.117}, "sites": [["Ag", "4a", 0.0731, 0.2195, 0], ["Zn", "4a", 0.1589, 0.4846, 0.4966], ["P", "4a", 0.0952, 0.7314, 0.9945], ["S", "4a", 0.0624, 0.2326, 0.4133], ["S", "4a", 0.113, 0.7482, 0.3295], ["S", "4a", 0.168, 0.9465, 0.8549], ["S", "4a", 0.1696, 0.5099, 0.881]], "relaxed_in": "r²SCAN", "starting_structure": "a measured one from the Crystallography Open Database"}, "values": {"sites": {"Ag": {"Vzz_1e21_V_per_m2": 4.17, "asymmetry": 0.29}, "Zn": {"Vzz_1e21_V_per_m2": -1.57, "asymmetry": 0.72, "Vzz_axis": "at 23° to its shortest bond (to S)", "isotope": "67Zn", "quadrupole_coupling_size_MHz": 4.63, "highest_NQR_line_MHz": 1.28}, "P": {"Vzz_1e21_V_per_m2": 0.34, "asymmetry": 0.83}, "S1": {"Vzz_1e21_V_per_m2": 17.4, "asymmetry": 0.39, "isotope": "33S", "quadrupole_coupling_size_MHz": 29.2, "highest_NQR_line_MHz": 15.0}, "S2": {"Vzz_1e21_V_per_m2": 18.4, "asymmetry": 0.26, "isotope": "33S", "quadrupole_coupling_size_MHz": 30.9, "highest_NQR_line_MHz": 15.6}, "S3": {"Vzz_1e21_V_per_m2": 17.5, "asymmetry": 0.36, "isotope": "33S", "quadrupole_coupling_size_MHz": 29.4, "highest_NQR_line_MHz": 15.0}, "S4": {"Vzz_1e21_V_per_m2": 17.8, "asymmetry": 0.39, "isotope": "33S", "quadrupole_coupling_size_MHz": 29.9, "highest_NQR_line_MHz": 15.3}}}, "ground_state": {"method": "r²SCAN", "program": "dft", "energy_above_hull_meV_per_atom": 0, "magnetic_order": "none"}, "notes_on_the_results": {"notes": ["Where the asymmetry is near 1, Vzz's sign and axis say little."]}, "run_times": {"this_property": ["r²SCAN single point with electric field gradients (28 atoms, 90 k-points): 20 s on 16 vCPUs (AMD EPYC)."]}}